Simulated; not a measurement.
{"formula": "In2SnBr2Cl2", "space_group": "C2/m", "property": "band gap", "method": {"name": "HSE06, without phonons or spin–orbit coupling, but for the values that name the coupling", "program": "dft", "known_error": "In our tests on 31 oxides and halides of Zn, Cd, Ga, In, Ge, Sn or Sb, HSE06's gap was nearly always narrower than the measured one, by 0.55 eV on average."}, "notes": ["HSE06's band edges were sought on its k-mesh, at points where the ground state's bands lie at or near their edges, and where its own levels pointed to a narrower gap. So a place that symmetry doesn't fix is usually taken from those bands, and is only rough.", "The change that spin–orbit coupling makes to the gap is from HSE06 made self-consistent with it.", "Coordinates of k are in the reciprocal axes of the conventional cell."], "structure": {"cell": {"a": 15.827, "b": 4.252, "c": 7.237, "beta": 114.39}, "sites": [["In", "4i", 0.142, 0, 0.6145], ["Sn", "2a", 0, 0, 0], ["Br", "4i", 0.2041, 0, 0.2202], ["Cl", "4i", 0.4923, 0, 0.2514]], "relaxed_in": "r²SCAN+rVV10", "starting_structure": "a calculated one from the Alexandria database"}, "values": {"band_gap_eV": 2.09, "gap_type": "indirect", "valence_top_at": "near k = (1, 0.42, 0)", "conduction_bottom_at": "near k = (0.06, 0, −0.22)", "least_direct_gap_eV": 2.13, "least_direct_gap_at": "near k = (0, 0, 0.2)", "band_gap_with_spin_orbit_eV": 2.07, "least_direct_gap_with_spin_orbit_eV": 2.1}, "ground_state": {"method": "r²SCAN+rVV10", "program": "dft", "energy_above_hull_meV_per_atom": 76, "band_gap_eV": 1.68, "band_gap_with_spin_orbit_eV": 1.66, "magnetic_order": "none"}, "run_times": {"this_property": ["HSE06 single point with band energies, 2 runs (7 atoms): 16 s (16 k-points, bands at 3 k-points) and 17 s (48 k-points, bands at 8 k-points) on 16 vCPUs (Intel Xeon).", "HSE06+SOC single point with band energies (7 atoms, 16 k-points, bands at 3 k-points): 71 s on 16 vCPUs (Intel Xeon).", "Together these used 28 vCPU-minutes."]}}